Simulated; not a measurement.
{"formula": "Ba2CuZnSn2", "space_group": "P-6m2", "property": "relaxed structure and formation energy", "method": {"name": "r²SCAN", "program": "dft", "known_error": "On alloys and other crystals with few anions or none in our tests, it missed measured formation enthalpies by 0.05 eV per atom and volumes by 1.5% on average. Its competing phases and elements may have used any of our builds. Put on one zero, their energies agreed within 0.13 meV per atom in nine of ten, but about one magnetic run in fifty ended in another state."}, "notes": ["A learned potential took the relaxation's first steps, and DFT finished it. No distortion of lower symmetry was looked for, except any that an order of spins or orbitals brings, so the crystal may be unstable against one.", "The values with spin–orbit coupling rest on a further run, with no atom moved. All the others leave it out.", "The hull is built from a list of measured and predicted phases of these elements, in the same method. Most of those were relaxed by a learned potential and then loosely by DFT, which in a few left the potential's cell as it was.", "In our tests the cohesive energies of 22 transition metals missed by 0.4 eV per atom on average, and a compound carries its elements' errors in proportion.", "The states at the Fermi level are averaged over about 0.1 eV.", "A label such as Sn1 counts that element's sites, in the structure's order.", "The formation energy is relative to bcc Ba, fcc Cu, hcp Zn and grey Sn.", "Our list of phases has no other structure of this formula, so none was compared.", "r²SCAN puts grey tin, the reference for Sn, about 0.1 eV per atom too far below white tin, the metal (against the real difference in Mehl et al., arXiv:2010.07168). So a metal's formation energy can be about 0.1 eV too high for each Sn atom, as our fit to measured intermetallics also finds, with a wide scatter. That changes its energy above the hull only where elemental Sn is a competing phase."], "values": {"formation_energy_eV_per_atom": -0.539, "energy_above_hull_meV_per_atom": 66, "cohesive_energy_eV_per_atom": 3.2, "band_gap_eV": 0.0, "states_at_fermi_level_per_eV_per_atom": 0.37, "unenhanced_sommerfeld_coefficient_mJ_per_K2_per_mol_of_atoms": 0.86, "density_g_per_cm3": 5.71, "volume_Å3_per_atom": 31.07, "magnetic_order": "none", "formation_energy_with_spin_orbit_eV_per_atom": -0.541, "band_gap_with_spin_orbit_eV": 0.0, "states_at_fermi_level_with_spin_orbit_per_eV_per_atom": 0.39, "dimensions_of_bonding": 3, "is_polar": false, "nearest_neighbours_Å": {"Cu–Sn": 2.66, "Zn–Sn": 2.66, "Ba–Cu": 3.62}, "neighbours": {"Ba": "3 Cu at 3.62 Å, 6 Sn (3 at 3.62 and 3 at 3.73 Å) and 3 Zn at 3.73 Å", "Cu": "3 Sn at 2.66 Å and 6 Ba at 3.62 Å", "Zn": "3 Sn at 2.66 Å and 6 Ba at 3.73 Å", "Sn1": "3 Zn at 2.66 Å and 6 Ba at 3.73 Å", "Sn2": "3 Cu at 2.66 Å and 6 Ba at 3.62 Å"}, "lowest_mixture_of_other_formulas": [{"formula": "BaSn", "space_group": "Cmcm", "share_of_atoms": 0.444, "formation_energy_eV_per_atom": -0.846, "structure_is_from": "the Materials Project"}, {"formula": "BaZnSn", "space_group": "P6_3/mmc", "share_of_atoms": 0.333, "formation_energy_eV_per_atom": -0.636, "structure_is_from": "the Materials Project"}, {"formula": "Cu3Zn", "space_group": "Pm-3m", "share_of_atoms": 0.222, "formation_energy_eV_per_atom": -0.076, "structure_is_by_analogy": true}], "energy_above_that_mixture_meV_per_atom": 66}, "structure": {"cell": {"a": 4.601, "c": 10.169}, "sites": [["Ba", "2g", 0, 0, 0.2421], ["Cu", "1c", "1/3", "2/3", 0], ["Zn", "1f", "2/3", "1/3", 0.5], ["Sn", "1d", "1/3", "2/3", 0.5], ["Sn", "1e", "2/3", "1/3", 0]], "relaxed_in": "r²SCAN", "before_relaxation": {"source": "a calculated one from the Open Quantum Materials Database", "space_group": "P-6m2", "cell": {"a": 4.642, "c": 10.123}, "sites": [["Ba", "2g", 0, 0, 0.2442], ["Cu", "1c", "1/3", "2/3", 0], ["Zn", "1f", "2/3", "1/3", 0.5], ["Sn", "1d", "1/3", "2/3", 0.5], ["Sn", "1e", "2/3", "1/3", 0]]}}, "notes_on_the_results": {"notes": ["No lower state came from starting with parallel spins."]}, "run_times": {"relaxation_and_ground_state": ["The learned potential PET-MAD, first guess at the structure, which DFT may not use (6 atoms): 14 s on 4 vCPUs (AMD EPYC).", "r²SCAN single point, 5 runs (6 atoms): from 8 s (75 k-points, spin-polarised) to 21 s (605 k-points) on 4 vCPUs (AMD EPYC), summing to 79 s.", "r²SCAN relaxation (6 atoms, 256 k-points, 4 steps): 15 s on 4 vCPUs (AMD EPYC).", "r²SCAN relaxation (6 atoms, 605 k-points, 3 steps): 9 s on 16 vCPUs (AMD EPYC).", "r²SCAN single point with band energies (6 atoms, 324 k-points, bands at 114 k-points): 32 s on 4 vCPUs (AMD EPYC).", "r²SCAN single point with density of states (6 atoms, 147 k-points, 1,176-point k-mesh for the density of states): 23 s on 4 vCPUs (Intel Xeon).", "r²SCAN+SOC single point with density of states (6 atoms, 147 k-points, 1,176-point k-mesh for the density of states): 17 s on 16 vCPUs (AMD EPYC).", "Together these used 18 vCPU-minutes."]}}